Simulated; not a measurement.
{"series": "Core levels after adsorption of BH3 on hydroxylated amorphous oxides", "what_changes": "the oxide", "about": "These values are gathered from the members' own records, and the series may have further members that aren't given here. A pair of members is compared in the methods that have both. The methods disagree on it if two put it in opposite orders, each by more than any stated margin, and it's otherwise too close to tell if one is within that margin. Signs are counted likewise. A percentage is null where the mean size is within the margin. Agreement between methods doesn't show that they're right.", "quantities": [{"quantity": "B 1s binding energy from the clean face's vacuum level, in eV", "methods_and_checks": ["Plane-wave PAW DFT in VASP 6.6.1, as the difference of total energies with and without a core hole, corrected on a surface for the hole's periodic images. Each functional takes the same structure, which r²SCAN+rVV10 in our DFT code relaxed, mostly from a learned potential's proposal. Each element's binding energies are tied to one measured line, so the functionals' agreement on their size shows little, and it's their changes between members that test them. The runs have a frozen core, and on our test molecules r²SCAN's 2p shifts of Al, Si, P and S were on average 6 to 7% larger than all-electron PySCF's, by up to 0.6 eV, and some metals' were off by as large a share or more. A small shift whose initial- and final-state parts nearly cancel can be off by a larger one. A member with unlike atoms of an element gives the sort that its note names. Unless the quantity names an element, that atom can be of another element from one member to the next, as the one that binds comes first. Outside metals each face has its own zero, its vacuum level, so a change of binding energy between faces includes that of their potentials, and spectra wouldn't show it as it stands. Members can differ in their site and coverage, and their own records have the known errors."], "members": [{"member": "amorphous Al₂O₃ with 7.2 OH per nm²", "note": "1s of B in BH3, bonded to 3 H, and to O of the surface; its sort is unchecked against measurements", "r²SCAN": 193.89, "HSE06": 193.72, "PBEsol": 194.02}, {"member": "amorphous SiO₂ with 4.1 OH per nm²", "note": "1s of B in BH3, bonded to 3 H, and to O of the surface; its sort is unchecked against measurements", "r²SCAN": 194.61, "HSE06": 194.46, "PBEsol": 194.77}, {"member": "amorphous HfO₂ with 6.7 OH per nm²", "note": "1s of B in BH3, bonded to 3 H, and to O of the surface; its sort is unchecked against measurements", "r²SCAN": 194.01, "HSE06": 193.88, "PBEsol": 194.15}], "agreement": {"margin": 0.1, "all methods": {"on_each_member's_sign": {"agree": 3, "disagree": 0}, "on_each_pair's_order": {"agree": 3, "disagree": 0}}, "HSE06 against r²SCAN": {"on_each_member's_sign": {"agree": 3, "disagree": 0}, "on_each_pair's_order": {"agree": 3, "disagree": 0}, "mean_difference": -0.15, "mean_absolute_difference_as_percent_of_the_mean_size": 0.1, "mean_absolute_difference_in_changes_between_members_as_percent_of_their_mean_size": 5.6}, "PBEsol against r²SCAN": {"on_each_member's_sign": {"agree": 3, "disagree": 0}, "on_each_pair's_order": {"agree": 3, "disagree": 0}, "mean_difference": 0.143, "mean_absolute_difference_as_percent_of_the_mean_size": 0.1, "mean_absolute_difference_in_changes_between_members_as_percent_of_their_mean_size": 4.2}}}, {"quantity": "shift from free BH3's B bonded to 3 H, in eV", "methods_and_checks": ["Plane-wave PAW DFT in VASP 6.6.1, as the difference of total energies with and without a core hole, corrected on a surface for the hole's periodic images. Each functional takes the same structure, which r²SCAN+rVV10 in our DFT code relaxed, mostly from a learned potential's proposal. Each element's binding energies are tied to one measured line, so the functionals' agreement on their size shows little, and it's their changes between members that test them. The runs have a frozen core, and on our test molecules r²SCAN's 2p shifts of Al, Si, P and S were on average 6 to 7% larger than all-electron PySCF's, by up to 0.6 eV, and some metals' were off by as large a share or more. A small shift whose initial- and final-state parts nearly cancel can be off by a larger one. A member with unlike atoms of an element gives the sort that its note names. Unless the quantity names an element, that atom can be of another element from one member to the next, as the one that binds comes first. Outside metals each face has its own zero, its vacuum level, so a change of binding energy between faces includes that of their potentials, and spectra wouldn't show it as it stands. Members can differ in their site and coverage, and their own records have the known errors."], "members": [{"member": "amorphous Al₂O₃ with 7.2 OH per nm²", "note": "1s of B in BH3, bonded to 3 H, and to O of the surface; counted from free BH3's B bonded to 3 H; its sort is unchecked against measurements", "r²SCAN": -3.95, "HSE06": -3.97, "PBEsol": -4.17}, {"member": "amorphous SiO₂ with 4.1 OH per nm²", "note": "1s of B in BH3, bonded to 3 H, and to O of the surface; counted from free BH3's B bonded to 3 H; its sort is unchecked against measurements", "r²SCAN": -3.23, "HSE06": -3.22, "PBEsol": -3.42}, {"member": "amorphous HfO₂ with 6.7 OH per nm²", "note": "1s of B in BH3, bonded to 3 H, and to O of the surface; counted from free BH3's B bonded to 3 H; its sort is unchecked against measurements", "r²SCAN": -3.83, "HSE06": -3.8, "PBEsol": -4.04}], "agreement": {"margin": 0.1, "all methods": {"on_each_member's_sign": {"agree": 3, "disagree": 0}, "on_each_pair's_order": {"agree": 3, "disagree": 0}}, "HSE06 against r²SCAN": {"on_each_member's_sign": {"agree": 3, "disagree": 0}, "on_each_pair's_order": {"agree": 3, "disagree": 0}, "mean_difference": 0.00667, "mean_absolute_difference_as_percent_of_the_mean_size": 0.5, "mean_absolute_difference_in_changes_between_members_as_percent_of_their_mean_size": 6.9}, "PBEsol against r²SCAN": {"on_each_member's_sign": {"agree": 3, "disagree": 0}, "on_each_pair's_order": {"agree": 3, "disagree": 0}, "mean_difference": -0.207, "mean_absolute_difference_as_percent_of_the_mean_size": 5.6, "mean_absolute_difference_in_changes_between_members_as_percent_of_their_mean_size": 4.2}}}, {"quantity": "shift from the substrate's own line, of a surface atom that the species has changed, in eV", "methods_and_checks": ["Plane-wave PAW DFT in VASP 6.6.1, as the difference of total energies with and without a core hole, corrected on a surface for the hole's periodic images. Each functional takes the same structure, which r²SCAN+rVV10 in our DFT code relaxed, mostly from a learned potential's proposal. Each element's binding energies are tied to one measured line, so the functionals' agreement on their size shows little, and it's their changes between members that test them. The runs have a frozen core, and on our test molecules r²SCAN's 2p shifts of Al, Si, P and S were on average 6 to 7% larger than all-electron PySCF's, by up to 0.6 eV, and some metals' were off by as large a share or more. A small shift whose initial- and final-state parts nearly cancel can be off by a larger one. A member with unlike atoms of an element gives the sort that its note names. Unless the quantity names an element, that atom can be of another element from one member to the next, as the one that binds comes first. Outside metals each face has its own zero, its vacuum level, so a change of binding energy between faces includes that of their potentials, and spectra wouldn't show it as it stands. Members can differ in their site and coverage, and their own records have the known errors."], "members": [{"member": "amorphous Al₂O₃ with 7.2 OH per nm²", "note": "1s of surface O bonded to H and Al, and to B of the species; its sort is unchecked against measurements", "r²SCAN": 2.2, "HSE06": 2.21, "PBEsol": 2.18}, {"member": "amorphous SiO₂ with 4.1 OH per nm²", "note": "1s of surface O bonded to H and Si, and to B of the species; its sort is unchecked against measurements", "r²SCAN": 0.92, "HSE06": 0.96, "PBEsol": 0.98}, {"member": "amorphous HfO₂ with 6.7 OH per nm²", "note": "1s of surface O bonded to 3 Hf, and to B of the species; its sort is unchecked against measurements", "r²SCAN": 1.48, "HSE06": 1.48, "PBEsol": 1.4}], "agreement": {"margin": 0.1, "all methods": {"on_each_member's_sign": {"agree": 3, "disagree": 0}, "on_each_pair's_order": {"agree": 3, "disagree": 0}}, "HSE06 against r²SCAN": {"on_each_member's_sign": {"agree": 3, "disagree": 0}, "on_each_pair's_order": {"agree": 3, "disagree": 0}, "mean_difference": 0.0167, "mean_absolute_difference_as_percent_of_the_mean_size": 1.1, "mean_absolute_difference_in_changes_between_members_as_percent_of_their_mean_size": 3.1}, "PBEsol against r²SCAN": {"on_each_member's_sign": {"agree": 3, "disagree": 0}, "on_each_pair's_order": {"agree": 3, "disagree": 0}, "mean_difference": -0.0133, "mean_absolute_difference_as_percent_of_the_mean_size": 3.5, "mean_absolute_difference_in_changes_between_members_as_percent_of_their_mean_size": 10.9}}}]}